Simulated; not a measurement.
{"formula": "Ag2SnSe2S", "space_group": "Cmc2_1", "property": "spin–orbit splittings at the band edges", "method": {"name": "r²SCAN with spin–orbit coupling", "program": "dft", "known_error": "In our tests on 11 semiconductors with no atom heavier than tellurium, r²SCAN's split-off energies were typically 5% under the measured ones (in Carrier and Wei, arXiv:cond-mat/0403409), while its gaps are usually too narrow, and its spin splittings have had only one test against measurement (Sakano et al., arXiv:1205.3005)."}, "notes": ["The bands, and so the gap, were made self-consistent with spin–orbit coupling, with no atom moved.", "Coordinates of k are in the reciprocal axes of the conventional cell.", "The remaining notes are on the crystal's structure and ground state.", "The ground state's two gaps alone don't show whether spin–orbit coupling has inverted the bands.", "r²SCAN+rVV10 puts Cu's and Ag's filled d levels too high, so such a compound's gap is typically 0.6 to 1.1 eV too narrow, and can close."], "caution": "Some of these results are doubtful; see the notes after them.", "structure": {"cell": {"a": 12.493, "b": 7.324, "c": 6.826}, "sites": [["Ag", "8b", 0.1465, 0.1598, 0], ["Sn", "4a", 0, 0.3315, 0.4779], ["Se", "8b", 0.1699, 0.178, 0.3801], ["S", "4a", 0, 0.3517, 0.8466]], "relaxed_in": "r²SCAN+rVV10", "starting_structure": "a calculated one from the Alexandria database"}, "values": {"r²SCAN_gap_without_the_coupling_eV": 0.26, "r²SCAN_gap_with_the_coupling_eV": 0.25, "valence_top_at": "near k = (0.99, 0.14, 0)", "conduction_bottom_at": "near k = (0.01, 0, 0)", "valence_spin_splitting_meV": 10, "valence_spin_splitting_coefficient_α_eV_Å": 0.06, "conduction_spin_splitting_meV": 5, "conduction_spin_splitting_coefficient_α_eV_Å": 0.44}, "ground_state": {"method": "r²SCAN+rVV10", "program": "dft", "energy_above_hull_meV_per_atom": 39, "magnetic_order": "none"}, "notes_on_the_results": {"notes": ["r²SCAN's gap with the coupling, 0.25 eV, is well under HSE06's with spin–orbit coupling, 0.80, which can make the spin splittings many times too large.", "Without the coupling, neither edge is a threefold level that lies clear of the other bands, so no split-off energy is given.", "Spins at the valence edge: the band's two branches lie 9.6 meV apart. The edge lies 0.116 Å⁻¹ from the zone-boundary point k = (1, 0, 0), where time reversal makes them meet, and 6.2 meV higher than the band there. Near that point they part by 2αk, with a linear coefficient α of 0.06 eV Å across [0 0 1] and next to nothing along it. The spins turn the opposite way to k as k goes round the point, in Dresselhaus's pattern. Their component along any one axis makes up at most 62% of their squared length, with each direction of k weighted by its splitting squared. By the same measure, Rashba's pattern makes up 1%.", "Spins at the conduction edge: the band's two branches lie 5.0 meV apart. The edge lies 0.006 Å⁻¹ from Γ, where time reversal makes them meet, and under 1 meV lower than the band there. Near Γ they part by 2αk, with a linear coefficient α of 0.44 eV Å along [1 0 0], 0.34 along [0 1 0], and next to nothing at right angles to both. The spins circle round the point at right angles to k, in Rashba's pattern. Their component along any one axis makes up at most 63% of their squared length, with each direction of k weighted by its splitting squared. By the same measure, Rashba's pattern makes up 98%."]}, "run_times": {"this_property": ["r²SCAN single point, 2 runs (12 atoms): 26 s (36 k-points) and 39 s (120 k-points) on 4 vCPUs (Intel Xeon).", "r²SCAN single point with band energies (12 atoms, 72 k-points, bands at 84 k-points): 13 s on 16 vCPUs (AMD EPYC).", "r²SCAN single point with band energies (12 atoms, 72 k-points, bands at 8 k-points): 36 s on 4 vCPUs (Intel Xeon Platinum 8488C).", "r²SCAN+SOC single point with band energies (12 atoms, 60 k-points, with a search for the band edges over many further k-points): 62 s on 16 vCPUs (AMD EPYC).", "Together these used 27 vCPU-minutes."]}}